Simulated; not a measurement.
{"formula": "TiSnO4", "space_group": "Cm", "property": "point defect", "of": {"defect": "Cl on O's site", "site": ["O", "2a", 0.1153, 0, 0.7772]}, "method": {"name": "HSE06 supercell at one k-point, with the atoms held where r²SCAN left them after a search in PBEsol, and corrected for its size", "program": "VASP 6.6.1, with our DFT code for the band gap and the permittivities, and pydefect 0.10.1 for the correction"}, "notes": ["Only the nearest neighbours are listed, so longer bonds may be left out.", "In such a compound of Ti, HSE06's gap may be too wide as well as too narrow, and the levels' depths err with it.", "The remaining notes are on the crystal's structure and ground state.", "The gap in r²SCAN is typically 20 to 30% too narrow, by our tests."], "caution": "Some of these results are doubtful; see the notes after them.", "values": {"host_band_gap_eV": 3.67, "stable_charges": null, "transition_levels": [{"charges": "+1/0", "above_valence_band_eV": null, "below_conduction_band_eV": null}]}, "structure": {"cell": {"a": 9.078, "b": 6.603, "c": 7.346, "beta": 112.33}, "sites": [["Ti", "2a", 0, 0, 0], ["Ti", "2a", 0.02, 0, 0.5073], ["Ti", "2a", 0.3414, 0, 0.8175], ["Sn", "2a", 0.343, 0, 0.317], ["Sn", "2a", 0.6761, 0, 0.1499], ["Sn", "2a", 0.6811, 0, 0.6532], ["O", "2a", 0.1153, 0, 0.7772], ["O", "2a", 0.2446, 0, 0.5303], ["O", "2a", 0.4383, 0, 0.1052], ["O", "2a", 0.5667, 0, 0.8463], ["O", "2a", 0.7909, 0, 0.4534], ["O", "2a", 0.9136, 0, 0.1893], ["O", "4b", 0.0144, 0.297, 0.4802], ["O", "4b", 0.1692, 0.1922, 0.1442], ["O", "4b", 0.351, 0.3019, 0.829]], "relaxed_in": "r²SCAN", "starting_structure": "a calculated one from the Materials Project"}, "ground_state": {"method": "r²SCAN", "program": "our DFT code", "energy_above_hull_meV_per_atom": 34, "magnetic_order": "none"}, "notes_on_the_results": {"notes": ["Charges from +1 to −1 were calculated, in a supercell of 90 atoms whose images lie 9.9 Å apart. There, at one mean-value k-point, away from Γ, VASP relaxed twelve defect structures with PBEsol, and then, with r²SCAN, the best at each charge that the defect held. A relaxation stops, often at its first step in the second functional, once it is predicted to gain under 4 meV more in the first or 8 meV in the second, and that gain is counted. One that runs out of steps may have up to 50 meV left. The size correction (after Kumagai and Oba) uses a static permittivity of 19 to 59 by axis. Of three sites it is on the one that is lowest at a charge of +1, by 0.71 and 0.88 eV in PBEsol. Its other charges were started only there, and on another site its levels may differ. Of the nine sites that O has, only three were calculated.", "VASP then ran HSE06 on two of the defect's structures and on the perfect cell, with the atoms held. Those are the states that were stable in r²SCAN or might become so, and the hybrid hasn't tested any other charge. The valence-band top is the perfect cell's highest level, moved by r²SCAN's step from its k-point to the true top, and the gap of 3.7 eV is HSE06's by our DFT code. These values leave out spin–orbit coupling, which hardly changes the ground state's gap.", "The study in r²SCAN has these doubts. An electron traps itself beside it by 0.39 eV, and in the perfect crystal by 0.29 eV, so the defect hardly binds it, and the energy and levels at a charge of 0 aren't counted. The hybrid ran only on its structures, so a level beside a charge of 0 isn't settled here either.", "As the Fermi level rises through the gap, the defect's charge seems to go from +1 to 0. (+1/0) isn't settled, and came out 3.25 eV above the valence-band top and 0.42 eV below the conduction-band bottom. No negative state was found to be stable in the gap (but no starting structure put a second electron into the first one's distortion).", "Counting from the valence-band top, the study from r²SCAN's energies, in the same gap, has (+1/0) at 3.28 eV. That study's energy at a charge of 0 isn't plain r²SCAN's, whose self-interaction tends to spread a carrier. The trapped electron's energy is taken from its orbital, as calculated in the same structure without that carrier. Not all of that study's levels are settled.", "At a charge of +1, it has 3 Ti at 2.36 Å and 4 O at 2.67 to 2.87 Å, where O had 3 Ti at 1.84 to 2.25 Å and 4 O at 2.51 to 2.88 Å. At a charge of 0, with one unpaired electron and 85% of the atoms' spin on one Ti, it has 3 Ti at 2.35 Å and 3 O at 2.74 to 2.85 Å, where O had 3 Ti at 1.84 to 2.25 Å and 3 O at 2.51 to 2.88 Å.", "With self-interaction taken out, the study in r²SCAN traps an electron 0.39 eV from the conduction-band bottom, at a charge of 0. Methods can differ by half an eV or more on such a carrier, even on one structure.", "At a charge of −1 the extra electrons spread widely from each of the search's usual starting structures that settled in PBEsol, whose conduction band lies too low. So four distorted starting structures were relaxed again at a k-point where that band lies 0.23 eV higher. None gave a settled structure with those electrons localised in the gap. A DX centre isn't ruled out.", "The remaining notes are on the crystal's structure and ground state.", "Another structure of this formula, one from the Materials Project in space group Cmmm, lies 9 meV per atom below the crystal."], "on_the_method": {"known_error": "Twenty donors' levels were 0.13 eV from measured ones on average, but the eight deeper than 0.1 eV were 0.3 off and the worst 1.2."}}, "run_times": {"this_property": ["Our DFT code, r²SCAN single point (18 atoms, 48 k-points): 13 s on 4 vCPUs (AMD EPYC).", "Our DFT code, HSE06 single point (18 atoms, 48 k-points): 56 s on 16 vCPUs (AMD EPYC).", "Our DFT code, r²SCAN single point with band energies (18 atoms, 100 k-points, bands at 4 k-points): 22 s on 4 vCPUs (AMD EPYC).", "Our DFT code, r²SCAN DFPT Γ-point phonons, permittivity and Born charges with their ground state (18 atoms, 75 k-points, further k-points of its own for the field's response): 65 s on 16 vCPUs (AMD EPYC).", "pydefect, finite-size charge corrections, 19 runs: 2 to 4 s each on 4 vCPUs (AMD EPYC), summing to 52 s.", "Its runs, timed or not, include those on the perfect crystal, and the semilocal search for the defect's structures."]}}